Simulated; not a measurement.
{"formula": "CaZn3Al4", "space_group": "P4/mmm", "property": "electric field gradients and quadrupole couplings", "method": {"name": "r²SCAN", "program": "dft", "known_error": "In our tests on 74 crystals, 83 quadrupole couplings of various elements lay typically 10% from the measured ones, and within 25% four times in five, though small ones can be far off."}, "notes": ["The gradients are for atoms at rest. Vzz is the tensor's principal value of largest size. A coupling is the size of eQVzz/h, for the isotope's tabulated quadrupole moment Q (Stone, IAEA, INDC(NDS)-0833, 2021). A site's number counts its element's sites in the structure's order."], "caution": "Some of these results are doubtful; see the notes after them.", "structure": {"cell": {"a": 4.19, "c": 8.38}, "sites": [["Ca", "1a", 0, 0, 0], ["Zn", "1b", 0, 0, 0.5], ["Zn", "2h", 0.5, 0.5, 0.1444], ["Al", "4i", 0, 0.5, 0.3215]], "relaxed_in": "r²SCAN", "starting_structure": "a calculated one from the Alexandria database"}, "values": {"sites": {"Ca": {"Vzz_1e21_V_per_m2": 1.72, "asymmetry": 0.0, "isotope": "43Ca", "quadrupole_coupling_size_MHz": 1.7, "highest_NQR_line_MHz": 0.364}, "Zn1": {"Vzz_1e21_V_per_m2": 1.47, "asymmetry": 0.0, "isotope": "67Zn", "quadrupole_coupling_size_MHz": 4.32, "highest_NQR_line_MHz": 1.3}, "Zn2": {"Vzz_1e21_V_per_m2": -2.63, "asymmetry": 0.0, "isotope": "67Zn", "quadrupole_coupling_size_MHz": 7.75, "highest_NQR_line_MHz": 2.32}, "Al": {"Vzz_1e21_V_per_m2": -0.25, "asymmetry": 0.52, "Vzz_axis": "along c", "isotope": "27Al", "quadrupole_coupling_size_MHz": 0.884, "highest_NQR_line_MHz": 0.253}}}, "ground_state": {"method": "r²SCAN", "program": "dft", "energy_above_hull_meV_per_atom": 20, "magnetic_order": "none"}, "notes_on_the_results": {"notes": ["By Löwdin's projections, Al's p orbital along the axis of Vzz holds 0.92 electrons, and the two across it 0.83 each on average. These counts move charge from anions to cations, so they compare only between sites with like neighbours, and to about 0.03 electron. In our tests an imbalance of under 0.2 electron followed the gradient poorly.", "At Ca, Zn1 and Zn2, a coarser mesh of k-points may change the gradient by up to a quarter, or by 0.04 × 10²¹ V/m² where it is small."]}, "run_times": {"this_property": ["r²SCAN single point with electric field gradients (8 atoms, 2,700 k-points): 8 s on 16 vCPUs (AMD EPYC).", "r²SCAN single point with electric field gradients (8 atoms, 1,210 k-points): 13 s on 4 vCPUs (AMD EPYC).", "r²SCAN single point (8 atoms, 576 k-points): 11 s on 4 vCPUs (AMD EPYC).", "Together these used 3.7 vCPU-minutes."]}}